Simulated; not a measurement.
{"material": "amorphous La₈₄Al₁₆ oxide", "family": "amorphous high-κ oxides", "design": {"base": "La", "second": "Al", "second_percent": 16, "third": null, "third_percent": 0, "fourth": null, "fourth_percent": 0, "nitrogen": 0}, "nominal_atomic_percent": {"Al": 6.4, "La": 33.6, "O": 60.0}, "method": "One cell of this glass, which learned potentials quenched from the melt and DFT then relaxed. One cell's values scatter about the glass's. Springs kept the hot anions from pairing. So fast a quench leaves more disorder than a real glass has, and the composition may really crystallise or unmix. VASP then calculated the cells in r²SCAN+rVV10 at one k-point, without spin. A cell counts as relaxed if no force is over 0.15 eV/Å. A learned potential proposes how the ions follow a strain or a field, and directions in which it slides are pinned. That can leave one cell's modulus a fifth too high. The moduli are Voigt's averages, an upper bound. Neighbours are counted within 1.32 times the cation's usual distance to its three nearest anions, and their means are over the cations. The mean bond length averages each kind of bond's median. The formation energy is from the elements' crystals and molecules, whose runs had their own cutoff and k-meshes, with no correction. The electrons' responses are plain r²SCAN's. The spectrum is of independent electrons on a finer mesh, with the empty bands raised by HSE06's shift. Tauc's line is fitted where α is 30,000 to 200,000 per cm, and no gap is given where it ends well below the cells' lowest transitions. The index is at 633 nm, from ε∞ in a finite field, with that spectrum's dispersion.", "check_against_measurements": {"summary": "Against measurements on dense films and bulk glasses of oxides and oxynitrides, this method's mean error, and its root-mean-square error in a change, were: density 1% low and 5% (45 cases); Young's modulus 18% low and 21% (29 cases); index 1% high and 3% (34 cases); dielectric constant κ 3% low and 37% (76 cases); Tauc gap 13% low and 23% (31 cases, and 1 with no value). Over amorphous materials of all sorts, they were 1% high and 2% for 50 bond lengths, and 1% high and 13% for 53 coordination numbers. No formation energy or thermal conductivity was compared.", "properties": {"density": {"bar": "met", "least_change_taken_as_resolved": "12%"}, "Young's modulus": {"bar": "missed, with an error in a change of 21% (23% among films), against a bar of 11% and 64% for predicting no change", "least_change_taken_as_resolved": "26%"}, "refractive index": {"bar": "missed, with an error in a change of 4.1% among films, against a bar of 3.5% and 19% for predicting no change", "least_change_taken_as_resolved": "7%"}, "dielectric constant κ": {"bar": "missed, with an error in a change of 37% (45% among films), against a bar of 15% and 90% for predicting no change", "least_change_taken_as_resolved": "57%"}, "Tauc gap": {"bar": "missed, with an error in a change of 23%, against a bar of 9% and 39% for predicting no change", "least_change_taken_as_resolved": "26%"}, "mean bond length": {"bar": "missed, with an error in a change of 2.7% among films, against a bar of 2% and 22% for predicting no change", "least_change_taken_as_resolved": "4%"}, "mean coordination number": {"bar": "missed, with an error in a change of 13% (15% among films), against a bar of 10% and 69% for predicting no change", "least_change_taken_as_resolved": "17%"}}}, "known_limit": "In the comparison with measurements, five of nine films with much La or Zr had a calculated κ of 1.6 to 1.8 times the measured one, though two of LaLuO₃ had a third too little. So a rise in κ that comes from adding either may not be real.", "atoms_in_the_cell": {"Al": 6, "La": 34, "O": 60}, "density_g_per_cm3": 5.763, "youngs_modulus_gpa": 71.424, "mean_coordination": 6.025, "mean_bond_length_angstrom": 2.388, "formation_energy_ev_per_atom": -3.593, "bulk_modulus_gpa": 73.203, "shear_modulus_gpa": 26.703, "failures": [], "structure_from_the_learned_potential": {"cubic_cell_side_angstrom": 11.915, "positions_angstrom": {"Al": [[6.079, 7.355, 6.408], [3.584, 8.755, 7.672], [10.302, 9.689, 4.526], [2.265, 9.286, 1.263], [8.744, 9.151, 7.085], [10.332, 5.652, 1.205]], "La": [[6.604, 11.599, 0.376], [10.504, 8.852, 1.178], [7.2, 8.075, 0.47], [7.248, 3.169, 1.773], [0.265, 7.17, 6.792], [6.258, 9.817, 9.061], [3.906, 0.249, 6.567], [4.791, 6.467, 2.678], [3.469, 3.442, 3.793], [7.373, 0.837, 5.377], [9.77, 3.641, 7.435], [9.446, 0.275, 2.291], [0.932, 9.537, 9.608], [6.955, 5.337, 9.885], [9.394, 6.679, 4.788], [6.438, 4.328, 5.514], [10.532, 3.449, 3.868], [0.745, 5.248, 10.037], [4.614, 0.22, 2.946], [3.888, 7.542, 11.225], [1.197, 3.594, 6.445], [6.863, 9.434, 4.174], [2.927, 9.133, 4.686], [9.645, 11.406, 10.197], [0.041, 0.073, 6.438], [9.625, 2.893, 11.156], [0.847, 1.582, 9.788], [3.919, 5.334, 8.08], [4.279, 3.644, 11.624], [9.665, 7.559, 9.627], [1.048, 11.753, 2.936], [1.21, 6.255, 2.696], [6.782, 1.83, 8.898], [1.087, 3.034, 1.225]], "O": [[11.191, 5.178, 5.947], [8.562, 2.013, 3.55], [6.673, 6.858, 4.81], [11.088, 2.172, 5.877], [0.069, 7.386, 9.153], [8.686, 4.564, 5.068], [10.862, 9.341, 10.823], [9.572, 4.089, 1.422], [1.058, 4.044, 3.701], [10.972, 11.22, 4.046], [7.545, 2.703, 6.814], [9.182, 8.962, 3.341], [4.09, 7.723, 8.97], [8.673, 10.278, 0.585], [9.232, 5.057, 9.398], [0.014, 3.396, 8.487], [5.194, 3.695, 9.322], [8.359, 1.301, 0.598], [0.096, 5.752, 0.613], [4.436, 7.992, 6.317], [8.763, 9.738, 8.711], [6.211, 5.9, 7.39], [5.674, 9.523, 11.365], [6.179, 0.255, 7.307], [5.943, 8.458, 2.394], [7.039, 8.778, 6.786], [2.309, 9.429, 11.429], [5.213, 1.614, 4.757], [3.056, 4.58, 1.714], [1.914, 8.889, 7.16], [9.161, 10.259, 5.797], [10.623, 6.148, 2.891], [1.928, 11.349, 5.08], [5.63, 6.213, 0.287], [2.641, 1.548, 2.723], [9.691, 7.664, 7.11], [3.735, 3.99, 6.085], [7.075, 11.521, 3.109], [11.131, 0.796, 11.274], [1.677, 5.487, 7.726], [9.417, 6.906, 0.318], [7.337, 7.636, 10.063], [5.674, 4.338, 3.264], [4.074, 10.382, 8.078], [7.089, 11.75, 10.115], [3.051, 5.396, 10.434], [1.824, 1.346, 7.311], [0.644, 9.443, 1.942], [7.198, 3.623, 11.359], [9.114, 1.827, 9.099], [3.074, 10.413, 2.361], [5.462, 1.67, 1.18], [11.877, 3.402, 11.173], [11.451, 8.435, 4.917], [11.758, 11.398, 8.705], [2.919, 6.858, 4.112], [2.495, 2.315, 11.364], [11.429, 1.653, 2.422], [4.778, 10.564, 4.816], [2.895, 7.651, 1.482]]}}, "structure_relaxed_by_dft": {"cubic_cell_side_angstrom": 11.897, "positions_angstrom": {"Al": [[6.086, 7.339, 6.389], [3.605, 8.744, 7.648], [10.304, 9.677, 4.534], [2.265, 9.26, 1.268], [8.757, 9.145, 7.094], [10.306, 5.655, 1.196]], "La": [[6.581, 11.576, 0.385], [10.489, 8.809, 1.223], [7.189, 8.071, 0.468], [7.226, 3.145, 1.778], [0.286, 7.154, 6.786], [6.251, 9.81, 9.046], [3.89, 0.26, 6.559], [4.786, 6.481, 2.69], [3.459, 3.435, 3.76], [7.354, 0.825, 5.388], [9.754, 3.63, 7.435], [9.42, 0.262, 2.303], [0.934, 9.521, 9.597], [6.932, 5.347, 9.858], [9.382, 6.677, 4.801], [6.439, 4.297, 5.489], [10.506, 3.426, 3.871], [0.77, 5.231, 10.027], [4.605, 0.216, 2.949], [3.906, 7.546, 11.2], [1.198, 3.595, 6.411], [6.845, 9.424, 4.193], [2.89, 9.13, 4.673], [9.637, 11.378, 10.232], [0.035, 0.06, 6.42], [9.593, 2.905, 11.145], [0.82, 1.588, 9.743], [3.926, 5.308, 8.057], [4.287, 3.624, 11.608], [9.66, 7.547, 9.634], [1.041, 11.736, 2.914], [1.195, 6.252, 2.696], [6.779, 1.836, 8.9], [1.054, 3.019, 1.197]], "O": [[11.186, 5.179, 5.898], [8.51, 2.004, 3.559], [6.672, 6.856, 4.786], [11.042, 2.149, 5.868], [0.075, 7.36, 9.152], [8.666, 4.563, 5.023], [10.863, 9.313, 10.841], [9.554, 4.094, 1.44], [1.031, 4.034, 3.686], [10.951, 11.204, 4.021], [7.54, 2.698, 6.827], [9.162, 8.959, 3.373], [4.151, 7.715, 8.934], [8.652, 10.259, 0.59], [9.199, 5.035, 9.385], [0.003, 3.41, 8.454], [5.173, 3.665, 9.286], [8.346, 1.294, 0.596], [0.09, 5.7, 0.611], [4.455, 8.004, 6.279], [8.76, 9.719, 8.724], [6.212, 5.874, 7.354], [5.661, 9.503, 11.348], [6.168, 0.246, 7.319], [5.939, 8.455, 2.404], [7.061, 8.755, 6.771], [2.301, 9.406, 11.417], [5.209, 1.622, 4.763], [3.032, 4.562, 1.693], [1.928, 8.867, 7.151], [9.194, 10.262, 5.82], [10.585, 6.26, 2.843], [1.912, 11.345, 5.074], [5.632, 6.215, 0.318], [2.622, 1.541, 2.719], [9.705, 7.658, 7.095], [3.702, 3.996, 6.052], [7.045, 11.497, 3.093], [11.155, 0.774, 11.299], [1.685, 5.464, 7.712], [9.401, 6.892, 0.282], [7.312, 7.625, 10.043], [5.666, 4.336, 3.241], [4.058, 10.374, 8.08], [7.067, 11.738, 10.114], [3.077, 5.408, 10.408], [1.82, 1.36, 7.296], [0.652, 9.381, 1.965], [7.168, 3.605, 11.316], [9.126, 1.828, 9.099], [3.067, 10.398, 2.352], [5.432, 1.687, 1.168], [11.824, 3.398, 11.128], [11.486, 8.448, 4.922], [11.747, 11.369, 8.693], [2.881, 6.848, 4.129], [2.476, 2.335, 11.28], [11.41, 1.644, 2.417], [4.761, 10.562, 4.816], [2.9, 7.632, 1.486]]}}, "run_times": ["melt and quench on the learned potential PET-MAD-S 1.6 (with VASP's single points, to correct its pressure), 6 runs (100 atoms): 3,838 to 4,785 s each on 4 vCPUs (Intel Xeon).", "r²SCAN+rVV10 relaxation in VASP, 6 runs (100 atoms): 521 to 2,326 s each on 16 vCPUs (AMD EPYC, Intel Xeon).", "r²SCAN response to a field in VASP, 4 runs (100 atoms): 1,794 to 4,649 s each on 16 vCPUs (AMD EPYC, Intel Xeon).", "r²SCAN+rVV10 force constants in VASP, 4 runs (100 atoms): 1,650 to 4,526 s each on 16 vCPUs (AMD EPYC, Intel Xeon).", "r²SCAN+rVV10 elastic constants in VASP, 6 runs (100 atoms): 1,984 to 4,798 s each on 16 vCPUs (AMD EPYC, Intel Xeon).", "HSE06 levels in VASP, 4 runs (100 atoms): 392 to 621 s each on 16 vCPUs (AMD EPYC).", "r²SCAN optical spectrum in VASP, 4 runs (100 atoms): 1,079 to 1,886 s each on 16 vCPUs (AMD EPYC, Intel Xeon).", "r²SCAN response to a field in VASP (again, by damped steps, as the Born charges had missed their sum rule) (100 atoms): 3,095 s on 16 vCPUs (Intel Xeon)."]}